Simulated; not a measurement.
{"fragment": "CH3NH2", "formula": "CH5N", "face": "C49-TiSi₂(021)", "about": "Part of a network of reactions for the thermal atomic layer deposition of TiSi2 on itself. The slab was cut from the crystal at rev-vdW-DF2's lattice (a = 3.537, b = 13.585, c = 3.572 Å), and is 8.6 Å thick, with its lowest 56% of atoms held and Si outermost. In rev-vdW-DF2 it had the lowest surface energy, by only 0.1%, of 34 endings of 9 low-index faces that aren't polar, each in its smallest cell, at chemical potentials midway between those of the film's equilibria with its two neighbouring solids. In rev-vdW-DF2's tests of this slab with Cl, CO and an adatom, a finer k-mesh than the energies' moved an energy of adsorption by up to 0.010 eV (0.7%), a wider cell (where the site was the same) by 0.01 eV (0.8%), and more held layers by 0.04 eV (3.3%), where the percentages are of those energies' mean size. By rev-vdW-DF2's static energies this ending would take up more Si even at the film's Si-poor limit, so a lone fragment here binds to a face that would probably be partly covered. The solid TiSi2 of a cycle's reactions is the usual form, against which this one's static energy is -0.015 eV an atom in rev-vdW-DF2. The film is taken to be this form of the crystal, though it may grow in another, or be amorphous.", "method": "Plane-wave PAW DFT. rev-vdW-DF2 made the structures and vibrations, from starts that learned potentials proposed, and r²SCAN+rVV10, optB88-vdW and RPBE are single points on those structures. optB88-vdW is close kin to rev-vdW-DF2, so their agreement shows little, and RPBE has no dispersion, so it binds large fragments too weakly. A star marks what is adsorbed. Each fragment is alone in its cell on a clean face, where a film that grows is crowded and rough. Energies are electronic, with no zero-point energy unless they say so. The slab is Ti30Si60, with its lowest 50 atoms held, in a cell of 1.36 nm² by 25 Å, with a dipole correction. Its k-mesh is 2×2 shifted for structures and 3×3 for energies, which are extrapolated from a Gaussian smearing of 0.2 eV. Each energy had a search for lower electronic states. rev-vdW-DF2's also tested for a magnet, and the other methods have spin only where it found one. Free molecules and solids were relaxed in rev-vdW-DF2 too, in cells and meshes of their own, and each method has one cutoff for them and the slab. Atoms count as bonded within 1.22 times the sum of their covalent radii plus 0.1 Å, and hollows of different stacking aren't told apart. Wavenumbers are with the slab held still, so by the reduced mass the stretch of a bond to one of its atoms is too low, by up to about half where that atom is much the lighter.", "search": "The learned potential PET-MAD relaxed 40 starts, which were made by docking it at random sites. It then tried 16 changes to the lowest. Another learned potential relaxed 96 more starts. DFT relaxed 5 of the proposed structures.", "known_errors": ["Against 9 binding energies of H, O and small molecules on Ru, Rh and Ir, derived from measurements, the mean absolute error was 0.33 eV (29% of the mean size) in rev-vdW-DF2, 0.49 (43%) in r²SCAN+rVV10, 0.33 (29%) in optB88-vdW and 0.29 (25%) in RPBE. In rev-vdW-DF2, all of them were too strong. RPBE's error is mostly that of NH₃ and two alkanes, which it binds too weakly or not at all. In rev-vdW-DF2, 7 differences between them of over 0.2 eV (0.61 on average) were 25% off, and 100% had the right sign. So rev-vdW-DF2 missed our pass mark (0.2 eV and 25%, with differences under 50% off and 85% right in sign). Trends between faces are barely tested. No measured case had a halogen, a precursor or a large ligand, or was on Mo or a compound.", "A random 75 early fragments were searched again, about three times as hard and from another seed. In rev-vdW-DF2 that found a state over 0.1 eV lower (3% of a mean formation energy) in 6 of them, by at most 0.8 eV. The larger ones among them had had about 50 to 65 starts on PET-MAD, where later ones have 112."], "adsorption_energy_eV": {"reaction": "CH3NH2(g) → CH3NH2*", "rev-vdW-DF2": -1.01, "r²SCAN+rVV10": -1.12, "optB88-vdW": -1.0, "RPBE": -0.52, "range": "0.60 eV, 66% of their mean size (0.12 eV without RPBE)", "signs": "agree"}, "formation_energy_eV": {"reaction": "CH4(g) + NH3(g) → CH3NH2* + H2(g)", "rev-vdW-DF2": 0.03, "r²SCAN+rVV10": 0.03, "optB88-vdW": 0.03, "RPBE": 0.64, "range": "0.61 eV, 334% of their mean size (0.00 eV without RPBE)", "signs": "too near zero to tell"}, "desorption": {"about": "Whole, by detailed balance with an ideal gas, assuming that every collision sticks with no barrier, on 15 sites a nm². It may react sooner. The adsorbate's atoms vibrate harmonically on a rigid slab, with imaginary modes and those under 50 cm⁻¹ raised to that, which understates the entropy of what is loosely bound.", "°C": [200, 300, 400], "rev-vdW-DF2_zero_point_change_on_adsorbing_eV": 0.08, "free_energy_of_adsorption_at_10_Pa_eV": {"rev-vdW-DF2": [0.23, 0.47, 0.71], "r²SCAN+rVV10": [0.12, 0.36, 0.59], "optB88-vdW": [0.24, 0.48, 0.71], "RPBE": [0.72, 0.95, 1.19]}, "log10_rate_constant_per_s": {"rev-vdW-DF2": [6.6, 8.3, 9.4], "r²SCAN+rVV10": [5.4, 7.3, 8.5], "optB88-vdW": [6.7, 8.3, 9.4], "RPBE": [11.8, 12.5, 13.0], "range": [6.4, 5.2, 4.5], "range_without_RPBE": [1.3, 1.0, 0.9]}}, "in_rev-vdW-DF2": {"bonded": "N to 1 Si", "bonds_to_the_slab_Å": {"N5–Si(s)": [2.03]}, "own_bonds_Å": {"C1–H2": 1.1, "C1–H3": 1.1, "C1–H4": 1.1, "C1–N5": 1.49, "N5–H6": 1.03, "N5–H7": 1.03}, "bader_charge_e": 0.02, "bader_charges_e": {"C1": 0.29, "H2": 0.05, "H3": 0.05, "H4": 0.03, "N5": -1.17, "H6": 0.39, "H7": 0.39}, "work_function_eV": {"clean": 4.95, "with_it": 4.0}, "largest_move_of_a_slab_atom_Å": 0.04, "wavenumbers_cm-1": "41 71 78 188 205 334 628 966 975 1002 1191 1277 1404 1443 1449 1561 2960 3040 3045 3305 3376", "poses_and_their_eV_above_it_on_the_structures_mesh": [["N to 1 Si", 0.0], ["N to 1 Si", 0.03], ["N to 1 Si", 0.06], ["N to 1 Ti", 0.12]], "structure_Å": "C1 0.00 0.00 2.91; H2 0.30 -1.03 2.70; H3 -1.08 0.09 2.72; H4 0.22 0.25 3.96; N5 0.72 0.90 1.98; H6 1.74 0.85 2.10; H7 0.46 1.89 2.12; Si(s) 0.34 0.48 0.03"}, "run_times": ["a search for a fragment's poses with the learned potential PET-MAD (97 atoms): 359 s on 16 vCPUs (Intel Xeon).", "relaxations with a learned potential, and not DFT (97 atoms): 12 s on one shared H100.", "rev-vdW-DF2 relaxation of a slab, 6 runs (90 to 97 atoms): 52 to 495 s each on 16 vCPUs (AMD EPYC, Intel Xeon).", "rev-vdW-DF2 single point on a slab, with a search for lower electronic states, 3 runs (90 to 97 atoms): 31 to 838 s each on 16 vCPUs (AMD EPYC, Intel Xeon).", "r²SCAN+rVV10 single point on a slab, with a search for lower electronic states, 2 runs (90 to 97 atoms): 119 to 271 s each on 16 vCPUs (AMD EPYC, Intel Xeon).", "optB88-vdW single point on a slab, with a search for lower electronic states, 2 runs (90 to 97 atoms): 33 to 59 s each on 16 vCPUs (AMD EPYC, Intel Xeon).", "RPBE single point on a slab, with a search for lower electronic states, 2 runs (90 to 97 atoms): 44 to 83 s each on 16 vCPUs (AMD EPYC, Intel Xeon).", "rev-vdW-DF2 force constants of an adsorbate by finite differences in the DFT code, 2 runs (97 atoms): 439 to 547 s each on 16 vCPUs (AMD EPYC)."]}